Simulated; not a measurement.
{"formula": "MnAs2S4", "space_group": "C2/m", "property": "lattice thermal conductivity", "of": {"temperature_K": 300}, "method": {"name": "the phonons' Boltzmann equation with three-phonon, four-phonon and isotope scattering but none by spins, and wave-like tunnelling between branches, on forces from r²SCAN+rVV10", "program": "The DFT code, phono3py 4.13 and FourPhonon 1.3, with our own scripts for the force constants", "known_error": "In our test of r²SCAN+rVV10 near 300 K on 14 crystals of layers or chains, and none of molecules, it was typically a factor of 1.4 from the measured value, and mostly too high. None of those was a metal or a magnet, or held hydrogen."}, "notes": ["The crystal is taken as perfectly ordered, and any mixing of its elements on one kind of site, as in a solid solution, would usually lower the conductivity, and greatly if their masses differ widely.", "The conductivity is a mean over directions, for the perfect lattice as it is at 0 K, whether or not that survives to this temperature.", "The force constants were fitted to the forces in 50 randomly displaced supercells, with Born charges found by perturbation theory with PBEsol+U, on the crystal as relaxed in that, with a U of 3.9 eV on Mn.", "Across weak bonds the value is the least sure: in three layered crystals, other random supercells moved it by 11 to 24%, and the ratio of the best direction to the worst by up to 37%.", "The forces are those of the antiferromagnetic state that was calculated, at 0 K. Heat that the spins carry is left out, and so is their scattering of phonons. That scattering would lower the lattice's part, above all where the spins are disordered. In our test at 300 K, MnF₂, MnO and MnTe, and NiO and Fe₂O₃ with a U, came out at 0.7 to 1.4 times their measured conductivities, but Cr₂O₃ at 3.4 times.", "The strongest bonds set the cubic forces' share, which says little of a loosely held atom.", "The carriers' medians are weighted by the heat that each mode carries, and that of the free path needn't be the product of the other two. These medians follow whichever modes still carry the heat, so more scattering can raise them.", "The carriers' speed along a direction is only its part that way, and the figures that name no direction are of the mean.", "Branches are counted from the lowest at each wavevector.", "The phonons' mesh has 450 wavevectors, and a listed mode's share of the heat is that of all its equivalent wavevectors together. The modes nearest Γ also stand for the longer waves that the mesh misses, so their shares, and those of the lowest frequencies, depend on the mesh.", "Tunnelling between branches is in the conductivity, and is left out of the shares of the heat and of the medians.", "An element's sites are numbered in the order in which the structure lists them.", "The heat capacity and the diffusivity too are the vibrations' alone.", "Wavevectors q are in the reciprocal axes of the conventional cell.", "The remaining notes are on the crystal's structure and ground state.", "Without a U, the gap in r²SCAN+rVV10 of a compound with moments on an open d shell can be several times too narrow.", "r²SCAN+rVV10 can choose the wrong magnetic order, or give one to a crystal that really has none."], "caution": "Some of these results are doubtful; see the notes after them.", "values": {"conductivity_W_per_m_K": 2.1, "conductivity_by_axis_W_per_m_K": {"a": 1.8, "b": 4.0, "c": 0.91}, "principal_conductivities_W_per_m_K": [0.71, 1.8, 4.0], "isotopically_pure_conductivity_W_per_m_K": 2.1, "conductivity_in_100_nm_grains_W_per_m_K": 1.8, "conductivity_by_axis_within_one_100_nm_grain_W_per_m_K": {"a": 1.4, "b": 3.5, "c": 0.68}, "frequency_below_which_heat_is_carried_in_100_nm_grains_cm-1": {"50%": 54, "90%": 159}, "percent_of_heat_by_the_lowest_three_branches_in_100_nm_grains": 39, "lattice_thermal_diffusivity_mm2_per_s": 1.2, "isochoric_heat_capacity_MJ_per_m3_K": 1.8, "heat_carriers": {"median_free_path_nm": 15, "median_speed_km_per_s": 2.2, "median_lifetime_ps": 5.8, "percent_of_heat_capacity_that_carries_half_the_heat": 1.4}, "heat_carriers_along_the_best_direction": {"median_speed_km_per_s": 2.0, "median_lifetime_ps": 3.6, "percent_of_heat_capacity_that_carries_half_the_heat": 1.9}, "heat_carriers_along_the_worst_direction": {"median_speed_km_per_s": 1.6, "median_lifetime_ps": 15, "percent_of_heat_capacity_that_carries_half_the_heat": 0.14}, "frequency_below_which_heat_is_carried_cm-1": {"50%": 44, "90%": 144}, "percent_of_heat_by_frequency_cm-1": {"0 to 20": 14, "20 to 40": 29, "40 to 60": 22, "60 to 80": 11, "80 to 100": 5, "100 to 120": 5, "120 to 140": 4, "140 to 160": 2, "160 to 180": 2, "180 to 200": 1, "over 200": 5}, "percent_of_heat_by_branch": {"1": 17, "2": 14, "3": 11, "4": 15, "5": 11, "6": 7, "7 to 42": 25}, "modes_that_carry_the_most_heat": [{"branch": 5, "at": "q = (1/5, 1/15, −1/3)", "equivalent_wavevectors": 4, "frequency_cm-1": 42, "speed_km_per_s": 4.8, "lifetime_ps": 8.8, "percent_of_heat": 2.3}, {"branch": 4, "at": "q = (0, 1/15, 0)", "equivalent_wavevectors": 2, "frequency_cm-1": 34, "speed_km_per_s": 5.1, "lifetime_ps": 14, "percent_of_heat": 2.2}, {"branch": 4, "at": "q = (1/5, 1/15, 0)", "equivalent_wavevectors": 4, "frequency_cm-1": 41, "speed_km_per_s": 4.8, "lifetime_ps": 8.8, "percent_of_heat": 2.0}, {"branch": 4, "at": "q = (1/5, 0, −1/3)", "equivalent_wavevectors": 2, "frequency_cm-1": 27, "speed_km_per_s": 3.4, "lifetime_ps": 19, "percent_of_heat": 1.7}, {"branch": 5, "at": "q = (0, 1/15, 1/3)", "equivalent_wavevectors": 4, "frequency_cm-1": 35, "speed_km_per_s": 3.3, "lifetime_ps": 13, "percent_of_heat": 1.5}, {"branch": 1, "at": "q = (1/5, 0, −1/3)", "equivalent_wavevectors": 2, "frequency_cm-1": 16, "speed_km_per_s": 2.6, "lifetime_ps": 29, "percent_of_heat": 1.5}, {"branch": 2, "at": "q = (1/5, 0, 0)", "equivalent_wavevectors": 2, "frequency_cm-1": 16, "speed_km_per_s": 2.8, "lifetime_ps": 34, "percent_of_heat": 1.4}, {"branch": 4, "at": "q = (0, 1/15, 1/3)", "equivalent_wavevectors": 4, "frequency_cm-1": 35, "speed_km_per_s": 3.6, "lifetime_ps": 14, "percent_of_heat": 1.4}], "heat_capacity_weighted_anharmonic_linewidth_percent_of_frequency": 5.0, "cubic_forces_at_classical_thermal_displacements_percent_of_harmonic": 19, "four_phonon_percent_of_heat_carrying_phonons_scattering": 7, "tunnelling_percent_of_conductivity": 13}, "structure": {"cell": {"a": 12.737, "b": 3.573, "c": 14.489, "beta": 115.61}, "sites": [["Mn", "2a", 0, 0, 0], ["Mn", "2c", 0, 0, 0.5], ["As", "4i", 0.2435, 0, 0.3805], ["As", "4i", 0.3643, 0, 0.1247], ["S", "4i", 0.0043, 0, 0.1768], ["S", "4i", 0.1746, 0, 0.6783], ["S", "4i", 0.3426, 0, 0.9613], ["S", "4i", 0.3866, 0, 0.5433]], "relaxed_in": "r²SCAN+rVV10", "starting_structure": "a guess, made by putting other elements into a known structure and scaling its cell"}, "ground_state": {"method": "r²SCAN+rVV10", "program": "dft", "energy_above_hull_meV_per_atom": 30, "magnetic_order": "antiferromagnetic"}, "notes_on_the_results": {"notes": ["The direction of the lowest principal value lies 1° from the normal to a and b.", "The conductivity would be 7% higher without four-phonon scattering, and 3% lower in the relaxation-time approximation.", "Our own correction for the longest sound waves, which phono3py's mesh samples poorly, gives 9% of the conductivity.", "The grains' walls are taken to scatter every phonon. The conductivity in grains includes 0.29 W/(m K) of tunnelling, which was calculated again with the walls' scattering added to the modes' widths. The values by axis within one grain include tunnelling.", "Tunnelling isn't calculated again for the mean values without four-phonon scattering and with one isotope of each element, but is held at 0.29 W/(m K).", "By the fitted force constants, the lowest optical mode at Γ is 9 cm⁻¹, moving the atoms mostly along b, with 46% of its kinetic energy on As (24% on As2 and 21% on As1), 38% on S (10% on S4) and 17% on Mn; and the lowest mode of the waves that double the cell, at q = (0, 0, 1/2), is 6 cm⁻¹, moving the atoms mostly along b, with 44% of its kinetic energy on As (44% on As1), 39% on S (20% on S4 and 19% on S2) and 17% on Mn (17% on Mn2). Under 40 cm⁻¹ the fit can be off by tens of cm⁻¹, and can hide a weak instability. A mode can be low because its atoms are heavy, so these shares needn't show which atom is held most loosely.", "At 300 K its phonons are strongly damped. Heat then also shifts their frequencies, which is left out, and can change the value by a third or more.", "In its harmonic spectrum, by frozen waves, a mode at Γ or on the zone's boundary is too soft, beside the calculation's noise, to be sure of its frequency or that it's real."]}, "run_times": {"this_property": ["Drawing of randomly displaced supercells: 1 s on 4 vCPUs (AMD EPYC).", "r²SCAN+rVV10 single point, 54 runs (spin-polarised): from 29 s (140 atoms, 2 k-points) to 2.5 min (140 atoms, 2×2×2 k-mesh) on 16 vCPUs (AMD EPYC), summing to 61 min.", "PBEsol+U single point (28 atoms, 21 k-points, spin-polarised): 24 s on 4 vCPUs (AMD EPYC).", "PBEsol+U relaxation, 2 runs (28 atoms, spin-polarised): 21 s (80 k-points, 2 steps) and 39 s (40 k-points, 9 steps) on 16 vCPUs (AMD EPYC).", "PBEsol+U single point with band energies, 3 runs (28 atoms, 80 k-points, spin-polarised): from 28 s (bands at 25 k-points) to 45 s (bands at 52 k-points) on 16 vCPUs (AMD EPYC), summing to 1.9 min.", "PBEsol+U DFPT permittivity and Born charges with their ground state (28 atoms, 48 k-points, further k-points of its own for the field's response, spin-polarised): 2.4 min on 16 vCPUs (AMD EPYC).", "phono3py and FourPhonon, phonon Boltzmann transport with three-phonon scattering and randomly sampled four-phonon processes, after a fit of force constants to given forces (14 atoms, 450 three-phonon q-points): 4.5 min on 16 vCPUs (AMD EPYC).", "Together these used 19 vCPU-hours."]}}